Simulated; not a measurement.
{"formula": "ZnWN2", "space_group": "P6_3/mmc", "property": "relaxed structure and formation energy", "method": {"name": "r²SCAN", "program": "our DFT code", "known_error": "On compounds other than oxides and halides in our tests, it missed measured formation enthalpies by 0.06 eV per atom and volumes by 1.6% on average. Its competing phases and elements may have used any of our builds. Put on one zero, their energies agreed within 0.13 meV per atom in nine of ten, but about one magnetic run in fifty ended in another state."}, "notes": ["A learned potential took the relaxation's first steps, and DFT finished it. No distortion of lower symmetry was looked for, except any that an order of spins or orbitals brings, so the crystal may be unstable against one.", "The values with spin–orbit coupling rest on a further run, with no atom moved. All the others leave it out. In our tests on six compounds, our DFT code and VASP differed by 0.01 eV per atom on average in the coupling's effect on the formation energy.", "The hull is built from a list of measured and predicted phases of these elements, in the same method. Most of those were relaxed by a learned potential and then loosely by DFT, which in a few left the potential's cell as it was.", "In our tests the cohesive energies of 22 transition metals missed by 0.4 eV per atom on average, and a compound carries its elements' errors in proportion.", "The formation energy is relative to hcp Zn, bcc W and N₂ molecules."], "caution": "Some of these results are doubtful; see the notes after them.", "values": {"formation_energy_eV_per_atom": -0.414, "energy_above_hull_meV_per_atom": 35, "cohesive_energy_eV_per_atom": 5.17, "band_gap_eV": 0.5, "gap_is_direct": false, "least_direct_gap_eV": 1.8, "density_g_per_cm3": 11.71, "volume_Å3_per_atom": 9.83, "magnetic_order": "none", "formation_energy_with_spin_orbit_eV_per_atom": -0.396, "band_gap_with_spin_orbit_eV": 0.49, "least_direct_gap_with_spin_orbit_eV": 1.77, "dimensions_of_bonding": 3, "is_polar": false, "nearest_neighbours_Å": {"W–N": 2.12, "Zn–N": 2.18}, "neighbours": {"Zn": "6 N at 2.18 Å [ZnN₆ octahedron, angles 84 to 96°]", "W": "6 N at 2.12 Å and 6 W at 2.90 Å [WN₆ trigonal prism]", "N": "3 W at 2.12 Å and 3 Zn at 2.18 Å"}, "shortest_distances_of_other_pairs_Å": {"Zn–Zn": 2.9, "Zn–W": 3.17}, "lowest_mixture_of_other_formulas": [{"formula": "W2N3", "space_group": "Cm", "share_of_atoms": 0.5, "formation_energy_eV_per_atom": -0.562, "structure_is_from": "the Materials Project"}, {"formula": "Zn3WN4", "space_group": "Pmn2_1", "share_of_atoms": 0.4, "formation_energy_eV_per_atom": -0.42, "structure_is_from": "the Materials Project"}, {"formula": "Zn", "share_of_atoms": 0.1}], "energy_above_that_mixture_meV_per_atom": 35}, "structure": {"cell": {"a": 2.904, "c": 10.768}, "sites": [["Zn", "2a", 0, 0, 0], ["W", "2c", "1/3", "2/3", 0.25], ["N", "4f", "1/3", "2/3", 0.6294]], "relaxed_in": "r²SCAN", "before_relaxation": {"source": "a calculated one from the Open Quantum Materials Database", "space_group": "P6_3/mmc", "cell": {"a": 2.917, "c": 10.869}, "sites": [["Zn", "2a", 0, 0, 0], ["W", "2c", "1/3", "2/3", 0.25], ["N", "4f", "1/3", "2/3", 0.6304]]}}, "notes_on_the_results": {"notes": ["With a gap as narrow as this crystal's, r²SCAN can put the wrong valley lowest, as it does in Ge.", "Through its 6 N, Zn shares edges with 6 Zn and 6 W, and corners with 6 W. Through its 6 N, W shares edges with 6 Zn and 6 W, and corners with 6 Zn.", "Another structure of this formula, one built by analogy with a form of ZnMoN₂, in space group P6_3mc, lies 24 meV per atom below the crystal. That structure has a formation energy of −0.437 eV per atom and 10.5 Å³ per atom, and is listed with 8 atoms in its primitive cell. On its own mesh of k-points, that structure's gap is zero in r²SCAN.", "No moments survive from a start with parallel spins.", "The band gap is indirect, from Γ to a point near k = (0.15, 0.15, 0). The least direct gap lies at a point near k = (0.09, 0.08, 0). Here k is in the reciprocal axes of the conventional cell.", "In r²SCAN, a gap as narrow as this crystal's is often half the real one, or less."]}, "run_times": {"relaxation_and_ground_state": ["The learned potential PET-MAD, first guess at the structure, which DFT may not use (8 atoms): 12 s on 4 vCPUs (Intel Xeon).", "Our DFT code, r²SCAN single point, 4 runs (8 atoms): from 5 s (192 k-points, spin-polarised) to 8 s (784 k-points) on 4 vCPUs (AMD EPYC), summing to 24 s.", "Our DFT code, r²SCAN relaxation (8 atoms, 300 k-points, 7 steps): 7 s on 4 vCPUs (AMD EPYC).", "Our DFT code, r²SCAN single point with band energies, 3 runs (8 atoms, 363 k-points): from 8 s (bands at 32 k-points) to 12 s (bands at 126 k-points) on 4 vCPUs (Intel Xeon), summing to 28 s.", "Our DFT code, r²SCAN+SOC single point with band energies (8 atoms, 243 k-points, bands at 12 k-points): 10 s on 4 vCPUs (AMD EPYC).", "Together these used 5.4 vCPU-minutes."]}}